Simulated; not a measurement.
{"formula": "Al2BiSb", "space_group": "I-42d", "property": "point defect", "of": {"defect": "C on Sb's site"}, "method": {"name": "HSE06 supercell at one k-point, with the atoms held where r²SCAN+rVV10 left them after a search in PBEsol, and corrected for its size", "program": "VASP 6.6.1, with our DFT code for the band gap and the permittivities, and pydefect 0.10.1 for the correction"}, "notes": ["Charges from +1 to −1 were calculated, in a supercell of 48 atoms whose images lie 11.7 Å apart. There, at one mean-value k-point, away from Γ, VASP relaxed seven defect structures with PBEsol, and then, with r²SCAN+rVV10, the best at each charge that the defect held. A relaxation stops, often at its first step in the second functional, once it is predicted to gain under 4 meV more in the first or 8 meV in the second, and that gain is counted. One that runs out of steps may have up to 50 meV left. The size correction (after Kumagai and Oba) uses a static permittivity of 13.4.", "Only the nearest neighbours are listed, so longer bonds may be left out.", "A shallow level's depth isn't the hybrid's own, since the model takes its mass and permittivity from the study in r²SCAN.", "The remaining notes are on the crystal's structure and ground state.", "The ground state's two gaps alone don't show whether spin–orbit coupling has inverted the bands.", "Without spin–orbit coupling, the gap in r²SCAN+rVV10 of a compound of Pb, Bi or Po can be far wider than the real one, as it is in PbTe and Bi₂Te₃.", "With spin–orbit coupling a gap in r²SCAN+rVV10 is usually too narrow, unless the bands are inverted, so it needn't be nearer the real one than the gap without."], "caution": "Some of these results are doubtful; see the notes after them.", "structure": {"cell": {"a": 6.247, "c": 12.489}, "sites": [["Al", "8d", 0.2591, 0.25, 0.125], ["Bi", "4a", 0, 0, 0], ["Sb", "4b", 0, 0, 0.5]], "relaxed_in": "r²SCAN+rVV10", "starting_structure": "a calculated one from the Alexandria database"}, "values": {"host_band_gap_eV": 1.26, "stable_charges": [0, -1], "transition_levels": [{"charges": "0/-1", "above_valence_band_eV": 0.03, "below_conduction_band_eV": 1.24, "kind": "shallow acceptor"}]}, "ground_state": {"method": "r²SCAN+rVV10", "program": "our DFT code", "energy_above_hull_meV_per_atom": 14, "magnetic_order": "none"}, "notes_on_the_results": {"notes": ["VASP then ran HSE06 on two of the defect's structures and on the perfect cell, with the atoms held. Those are the states that were stable in r²SCAN or might become so, and the hybrid hasn't tested any other charge. The valence-band top is the perfect cell's highest level, moved by r²SCAN's step from its k-point to the true top, and the gap of 1.3 eV is HSE06's by our DFT code. These values leave out spin–orbit coupling, which narrows the ground state's gap by 0.39 eV.", "As the Fermi level rises through the gap, the defect's charge goes from 0 to −1. (0/−1) is shallow: no deeper state of its hole was found, and a hydrogen-like model with a calculated band mass of 0.38 free-electron masses binds it by roughly 0.029 eV. No positive state was found to be stable in the gap.", "Counting from the valence-band top, the study from r²SCAN+rVV10's energies, in the same gap, has (0/−1) shallow, about 0.029 eV from the valence-band top by a hydrogen-like model.", "At a charge of −1, it has 4 Al at 2.03 Å, where Sb had 4 Al at 2.67 Å.", "In HSE06 some of the charge is in a band at a charge of 0, so that state is left out.", "These further numbers aren't settled. A state at a charge of 0 isn't counted, since some of the charge is in a band. If it is counted, then by HSE06's own states, at 0 and −1, (0/−1) lies 0.14 eV above the valence-band top. The energy of so spread a hole depends on the cell. At its one k-point, the perfect crystal's highest filled level lies 0.16 eV below the valence-band top, and the hole gains up to 0.09 eV by exchange with itself."], "on_the_method": {"known_error": "Only two deep acceptors' levels were checked, which were 0.06 and 0.13 eV deeper than measured."}}, "run_times": {"this_property": ["Our DFT code, r²SCAN single point, 2 runs (8 atoms): 5 s (36 k-points) and 8 s (147 k-points) on 4 vCPUs (AMD EPYC).", "Our DFT code, r²SCAN single point with band energies, 2 runs (8 atoms, 36 k-points): 6 s (bands at 14 k-points) and 10 s (bands at 49 k-points) on 4 vCPUs (AMD EPYC).", "Our DFT code, HSE06 single point with band energies (8 atoms, 75 k-points, bands at 3 k-points): 60 s on 16 vCPUs (AMD EPYC).", "Our DFT code, r²SCAN single point with band energies (8 atoms, 75 k-points, bands at 4 k-points): 6 s on 4 vCPUs (AMD EPYC).", "Our DFT code, r²SCAN DFPT Γ-point phonons, permittivity and Born charges with their ground state (8 atoms, 5×5×5 k-mesh, 9×9×9 k-mesh for the density and further k-points of its own for the field's response): 75 s on 16 vCPUs (AMD EPYC).", "pydefect, finite-size charge corrections, 7 runs: 2 to 3 s each on 4 vCPUs (Intel Xeon), summing to 18 s.", "Its runs, timed or not, include those on the perfect crystal, and the semilocal search for the defect's structures."]}}